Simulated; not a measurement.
{"formula": "Tl6IBr5", "space_group": "C2/m", "property": "refractive index and optical absorption", "method": {"name": "r²SCAN+rVV10 by independent particles, moved to HSE06's gap, without excitons, local fields, phonons or spin–orbit coupling", "program": "dft", "known_error": "In our tests on 54 crystals with direct gaps over 1.2 eV, it missed the refractive index measured below the gap by 3% on average, while Abbe numbers were about a quarter too high, and absorption near the edge was often only half the measured."}, "notes": ["The onsets share the error of HSE06's gap. In our tests on ten halides of Tl or Pb, HSE06 without spin–orbit coupling missed the measured gap by 0.3 eV on average, either way.", "In our tests on five halides of Tl or Pb, HSE06's gap with the coupling was 0.4 to 1.0 eV narrower than the measured one.", "The remaining notes are on the crystal's structure and ground state.", "Without spin–orbit coupling, the gap in r²SCAN+rVV10 of a halide of Tl or Pb is typically about 10% too narrow.", "With spin–orbit coupling a gap in r²SCAN+rVV10 is usually too narrow, so it needn't be nearer the real one than the gap without."], "caution": "Some of these results are doubtful; see the notes after them.", "structure": {"cell": {"a": 8.103, "b": 14.234, "c": 8.158, "beta": 109.99}, "sites": [["Tl", "4i", 0.2649, 0, 0.7508], ["Tl", "8j", 0.2397, 0.3274, 0.7404], ["I", "2a", 0, 0, 0], ["Br", "2d", 0, 0.5, 0.5], ["Br", "4g", 0, 0.3275, 0], ["Br", "4h", 0, 0.1566, 0.5]], "relaxed_in": "r²SCAN+rVV10", "starting_structure": "a calculated one from the Alexandria database"}, "values": {"refractive_index_at_long_wavelengths": 2.24, "electronic_permittivity": 5.04, "refractive_index_at_589_nm": 2.39, "refractive_index_at_589_nm_by_polarisation": {"at 31° from a": 2.39, "at 11° from c": 2.39, "along b": 2.4}, "birefringence_at_long_wavelengths": 0.011, "birefringence_at_589_nm": 0.013, "abbe_number": null, "onset_of_direct_absorption_at_1_per_μm_eV": 2.71, "onset_above_band_gap_eV": 0.05, "onset_of_direct_absorption_at_10_per_μm_eV": 3.63, "direct_absorption_at_589_nm_per_μm": 0, "efficiency_of_an_ideal_solar_cell_0.5_μm_thick_by_direct_absorption_percent": 8.1}, "ground_state": {"method": "r²SCAN+rVV10", "program": "dft", "energy_above_hull_meV_per_atom": 34, "magnetic_order": "none"}, "notes_on_the_results": {"notes": ["Every transition is moved up by 0.40 eV, which makes the least direct gap 2.66 eV, as in HSE06. That is also its band gap.", "The transition across r²SCAN+rVV10's least direct gap, at Γ, is allowed: its Kane energy 2|p|²/m is 1.23 eV, as a mean over polarisations.", "The polarisations' onsets lie close together: their spread, from where one reaches 1 per μm to where all do, is 0.02 eV.", "Up to 10 eV, the mean ε₂, smoothed by 0.1 eV, has peaks of 11 at 5.3 eV and 2.8 at 9.2 eV.", "The mean index rises by 0.1437 from 656 to 486 nm, for an Abbe number of 9.7, which doesn't count, since the crystal absorbs at or near those wavelengths.", "Sunlight (AM1.5G) offers 4.4 mA/cm² above the band gap of 2.66 eV, of which a film 500 nm thick on a mirror, with no reflection at its front, absorbs 3.8. With only the radiative loss of a perfect absorber with that gap, a film's efficiency would be 8.1%.", "Spin–orbit coupling, which is left out, narrows the least direct gap by 0.27 eV, and may move the onsets by as much."]}, "run_times": {"this_property": ["HSE06 single point with band energies (12 atoms, 3×3×3 k-mesh, bands at 2 k-points): 15 s on 16 vCPUs (AMD EPYC).", "r²SCAN+rVV10 single point with independent-particle optics (12 atoms, 36 k-points, 140 bands, k·p interpolation between the k-points): 1.9 min on 4 vCPUs (Intel Xeon).", "r²SCAN+rVV10 single point with independent-particle optics (12 atoms, 36 k-points, 1 k-point for the optics, 26 empty bands): 61 s on 4 vCPUs (Intel Xeon).", "Together these used 16 vCPU-minutes."]}}